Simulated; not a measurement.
{"formula": "BiSnSbO6", "space_group": "P312", "property": "point defect", "of": {"defect": "Sn on Sb's site"}, "method": {"name": "r²SCAN supercell at one k-point, searched from several starting structures in PBEsol, relaxed in VASP, given its energies by single points in our DFT code, corrected for its size, and set against HSE06's band edges", "program": "VASP 6.6.1 for the supercells' structures, with our DFT code for their energies, our DFT code for the band edges and the permittivity, and pydefect 0.10.1 for the correction", "known_error": "This sort of defect wasn't checked systematically, but donors' levels deeper than 0.1 eV were 0.4 eV from measured ones on average, and anion vacancies' 0.6 eV; formation energies were 0.5 eV off for Schottky and Frenkel pairs, nearly all in halides, and a like calculation of neutral oxygen vacancies was 0.8 eV off. All those tests but the oxygen vacancies' had VASP's energies for the supercells, and not our DFT code's. The cells weren't relaxed again in our DFT code, which would usually change the energies only slightly."}, "notes": ["Charges from +1 to −1 were calculated, in a supercell of 72 atoms whose images lie 9.9 Å apart. There, at one mean-value k-point, away from Γ, VASP relaxed nine defect structures with PBEsol, and then, with r²SCAN, the best at each charge that the defect held. A relaxation stops, often at its first step in the second functional, once it is predicted to gain under 4 meV more in the first or 8 meV in the second, and that gain is counted. One that runs out of steps may have up to 50 meV left. The size correction (after Kumagai and Oba) uses a static permittivity of 23 to 25 by axis.", "Only the nearest neighbours are listed, so longer bonds may be left out. In such a compound of Bi, HSE06's gap may be too wide as well as too narrow, and the levels' depths err with it. The edges' error also passes into the formation energies of charged states, and of those with a shallow or localised carrier.", "The remaining notes are on the crystal's structure and ground state.", "With spin–orbit coupling a gap in r²SCAN is usually too narrow, so it needn't be nearer the real one than the gap without."], "caution": "Some of these results are doubtful; see the notes after them.", "structure": {"cell": {"a": 5.357, "c": 4.965}, "sites": [["Bi", "1a", 0, 0, 0], ["Sn", "1d", "1/3", "2/3", 0.5], ["Sb", "1f", "2/3", "1/3", 0.5], ["O", "6l", 0.3697, 0.01, 0.2791]], "relaxed_in": "r²SCAN", "starting_structure": "a calculated one, made by putting other elements into a structure from the Materials Project or the Crystallography Open Database and relaxing it with the learned potential PET-OMat"}, "values": {"host_band_gap_eV": 3.45, "stable_charges": [0, -1], "transition_levels": [{"charges": "0/-1", "above_valence_band_eV": 0.02, "below_conduction_band_eV": 3.43, "kind": "shallow acceptor"}], "formation_energy_with_fermi_level_at_valence_band_top_eV": {"0": 1.83, "-1": 1.85}, "formation_energy_with_fermi_level_in_mid_gap_eV": 0.12, "growth_for_these_energies": {"favours_the_defect": "most", "chemical_potentials_from_elements_at_0_K_eV": {"Sn": -3.41, "Sb": -2.97}, "in_equilibrium_with": ["the phases into which the crystal would decompose, in its place", "O₂ gas at 1000 K and 1 bar", "solid BiSbO₄ from the Materials Project", "solid Bi₂Sn₂O₇ from OQMD"]}, "opposite_growth": {"chemical_potentials_from_elements_at_0_K_eV": {"Sn": -3.41, "Sb": -2.34}, "in_equilibrium_with": ["the phases into which the crystal would decompose, in its place", "solid SnO₂ from the Materials Project", "solid BiSbO₄ from the Materials Project", "solid BiSb₃O₈ from our own calculations"], "adds_to_formation_energy_eV": 0.63}}, "ground_state": {"method": "r²SCAN", "program": "our DFT code", "energy_above_hull_meV_per_atom": 30, "magnetic_order": "none"}, "notes_on_the_results": {"notes": ["Aligned by the mean electrostatic potential, HSE06's valence-band top lies 0.48 eV below r²SCAN's, and its conduction-band bottom 0.21 eV above r²SCAN's, whose gap is 2.76 eV with the supercell's settings. These values leave out spin–orbit coupling, which narrows the ground state's gap by 0.39 eV. Unless it is said below, a deep level stays put while those edges move, so its depth changes by that edge's shift.", "The formation energies and levels are from single points in our DFT code with r²SCAN, at the same k-point, on the structures that VASP relaxed: the perfect cell's and the defect's at charges of +1 and −1, and also as the trapped hole distorts it. The elements' energies are our DFT code's too, as the chemical potentials are. The structures, the spins, the orbitals that decide which states count and the band masses are VASP's. So are r²SCAN's own gap and band edges above.", "The level (0/−1) is shallow: no deeper state of its hole was found by a search that began in PBEsol, and a hydrogen-like model with a calculated band mass of 0.66 free-electron masses binds it by roughly 0.016 eV.", "At a charge of −1, it has 6 O at 2.06 Å, where Sb had 6 O at 1.99 Å.", "These energies put the crystal 30 meV per atom above its competing phases of other formulas, which is within the functional's error, so it is taken as level with them, which narrows the chemical potentials' range or fixes them.", "With the Fermi level at the valence-band top, the formation energy is 3.27 eV at a charge of +1. By these runs that charge is never stable, and in a larger cell the defect may not keep it.", "O₂ is taken as no richer than at 1000 K and 1 bar, and all else is at 0 K. With the Fermi level less than 1.60 eV below the conduction-band bottom its energy is below zero, so it would form until it had pushed the Fermi level back.", "Another form of this crystal is 1 meV per atom lower, so this one may be unstable to a distortion that this supercell can't hold.", "The remaining notes are on the crystal's structure and ground state.", "Without spin–orbit coupling, a wide gap in r²SCAN of an oxide of Bi is typically within about 10% of the measured edge of absorption."]}, "run_times": {"this_property": ["Our DFT code, r²SCAN single point (9 atoms, 96 k-points): 7 s on 4 vCPUs (AMD EPYC).", "Our DFT code, HSE06 single point with band energies (9 atoms, 96 k-points, bands at 2 k-points): 46 s on 16 vCPUs (Intel Xeon).", "Our DFT code, r²SCAN single point with band energies (9 atoms, 150 k-points, bands at 4 k-points): 14 s on 4 vCPUs (Intel Xeon).", "Our DFT code, r²SCAN DFPT Γ-point phonons, permittivity and Born charges with their ground state (9 atoms, 96 k-points, further k-points of its own for the field's response): 39 s on 16 vCPUs (Intel Xeon).", "pydefect, finite-size charge corrections, 13 runs: 2 to 5 s each on 4 vCPUs (AMD EPYC), summing to 44 s.", "Our DFT code, r²SCAN single point, 4 runs (72 atoms, 1 k-point): from 16 s to 24 s (charged cell) on 4 vCPUs (Intel Xeon), summing to 84 s.", "Our DFT code, r²SCAN single point with band energies (9 atoms, 150 k-points, bands at 18 k-points): 10 s on 4 vCPUs (Intel Xeon).", "Its runs, timed or not, include those on the perfect crystal, and any on an element, but not those behind its hull of competing phases."]}}